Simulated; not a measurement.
{"formula": "Hf4Ni2SbP", "space_group": "Pm", "property": "optical response and colour of a metal", "method": {"name": "r²SCAN", "program": "dft", "known_error": "In our tests on 21 metals, its reflectance near 633 nm missed the measured one by 4 percentage points in the median, but by 19 to 28 in copper, TiN and AuAl₂, and in an earlier test by 38 in VN."}, "notes": ["The spectrum is that of independent particles, without local fields or spin–orbit coupling. The free electrons' damping isn't calculated, but taken as 0.1 eV. The transitions between bands are smeared by 0.1 eV, and their lifetimes, which would smooth peaks and dips, are left out.", "A reflectance is a flat surface's at normal incidence, and the colour is that of its mirror reflection in daylight. They and ε are means over polarisations. The film is free-standing and has that mean ε, and the sunlight is AM1.5G. The sphere is far smaller than the wavelength, and a value for a range is a mean over photon energy.", "The lowest plasmon is taken as the first energy at which ε₁ rises through zero with an ε₂ under 2, or under 5 if that zero is sharp. The strongest peak of energy loss can lie far higher. Over 8 eV ε₁ often grazes zero, so the plasmon can be many eV wide, and another zero could have counted. Its energy hasn't been tested against measurement."], "values": {"unscreened_plasma_energy_of_free_electrons_eV": 2.87, "least_unscreened_plasma_energy_over_polarisations_eV": 1.73, "polarisation_of_plasmon_and_onset": "in the direction in which the crystal conducts best", "lowest_plasmon_eV": 18.22, "interband_onset_eV": null, "reflectance_percent": {"450 nm": 41, "550 nm": 41, "633 nm": 45, "650 nm": 46}, "permittivity_at_633_nm": {"ε1": 2.6, "ε2": 14}, "interband_ε2": {"0.5 eV": 54, "0.75 eV": 47, "1 eV": 33, "1.25 eV": 24, "1.5 eV": 17, "2 eV": 14, "3 eV": 13, "5 eV": 11}, "colour_CIELAB": {"L*": 71, "a*": 3, "b*": 1, "C*": 3}, "sunlight_absorbed_by_an_opaque_piece_percent": 49, "daylight_through_a_10_nm_film_percent": 34, "width_of_hyperbolic_range_eV": 0.0, "absorption_of_a_small_sphere_in_water_um2_per_um3": {"400 to 700 nm": 14, "700 to 1350 nm": 6.8}, "mean_interband_ε2_from_800_to_2500_nm": 34}, "structure": {"cell": {"a": 5.335, "b": 3.658, "c": 7.656, "beta": 109.35}, "sites": [["Hf", "1a", 0, 0, 0], ["Hf", "1a", 0.4971, 0, 0.516], ["Hf", "1b", 0.0895, 0.5, 0.68], ["Hf", "1b", 0.5317, 0.5, 0.1252], ["Ni", "1a", 0.439, 0, 0.8681], ["Ni", "1b", 0.1724, 0.5, 0.2793], ["Sb", "1a", 0.9184, 0, 0.3684], ["P", "1b", 0.6483, 0.5, 0.7888]], "relaxed_in": "r²SCAN", "starting_structure": "a calculated one from the Open Quantum Materials Database"}, "ground_state": {"method": "r²SCAN", "program": "dft", "energy_above_hull_meV_per_atom": 47, "magnetic_order": "none"}, "notes_on_the_results": {"notes": ["The free electrons' plasma energy is 2.87 eV (4.0 along b, 2.3 nearly perpendicular to the bc plane and 1.7 at 5° from c). The plasmon is given for light polarised in the direction in which the crystal conducts best. That polarisation's ε₁ first rises through zero at 1.61 eV, but with an ε₂ of 14 that is too damped to count as a plasmon. The lowest zero that is sharp, or has little loss, is the plasmon at 18.22 eV.", "For light polarised in the direction in which the crystal conducts best, the ε₂ of the transitions between bands is already over 1 at 0.3 eV, the lowest energy that is looked at, so no onset is given. A clear window, in which it stays under 1 just above the plasmon, is looked for only where the plasmon lies under 5 eV.", "At 633 nm, depending on the polarisation, the reflectance runs from 43 to 47%, a contrast of 3 points by the unrounded values.", "The absorption of a small sphere of it in water has no strong, clear peak between 0.5 and 5 eV, but rises to 39 μm² per μm³ by 5 eV. The sphere's plasmon needs ε₁ near −3.5 and a small ε₂.", "From 0.3 eV, the lowest energy that is looked at, to 1.14 eV, ε₁ is negative for one polarisation and positive for another, and that is the widest of several such stretches. But to count as hyperbolic it has to be larger in size than ε₂ in both, and no such range is 0.05 eV wide. Within that stretch it comes nearest at 0.60 eV, where ε is −23 + 53i along b and 24 + 57i at 19° from c."]}, "run_times": {"this_property": ["r²SCAN single point with independent-particle optics (8 atoms, 420 k-points, 210-point k-mesh for the optics, 154 bands, k·p interpolation between the k-points): 4.1 min on 4 vCPUs (Intel Xeon)."]}}